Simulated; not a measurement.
{"formula": "KSi2O4(OH)", "space_group": "C2/m", "property": "orbital make-up of the electronic states", "method": {"name": "r²SCAN, with Löwdin's projections of the states", "program": "our DFT code", "known_error": "In our tests on 61 crystals, our DFT code and VASP agreed within 0.05 eV on a centre and 1 point on a share nine times in ten, but another choice of orbitals often changes a share by 10 to 60% of itself, and typically moves a centre by 0.1 eV, or by 0.3 for an early metal's d and 0.7 for a metal's p."}, "notes": ["Our DFT code projects the states on free atoms' orbitals, made orthogonal by Löwdin's method, and our own script averages over energy, so counts and shares are approximate.", "A shell's centre is the mean energy of the middle 80% of its filled states, over all its element's atoms, and its marks are the means around their 10% and 90% points. Its count includes its share of the bonds, so a formally empty shell has one too.", "What a shell has below the lowest energy that is counted, as in the 2s bands of N, O and F, is left out, so its count can be short.", "Energies are from the valence-band top, and states are counted down to −12 eV, or −17 for K 3p. A shell may have gaps between its marks, so its centre is a mean and needn't be a level. Weight in a distant band can pull a mark far out, and the centre too.", "The shares of the highest filled and the lowest empty state are means over any states that are degenerate with them. Those within 0.3 eV can differ, since a flatter band nearby can outweigh that state.", "The remaining notes are on the crystal's structure and ground state.", "The gap in r²SCAN is typically 20 to 30% too narrow, by our tests."], "caution": "Some of these results are doubtful; see the notes after them.", "structure": {"cell": {"a": 14.503, "b": 8.386, "c": 9.708, "beta": 123.23}, "sites": [["K", "2a", 0, 0, 0], ["K", "2c", 0, 0, 0.5], ["K", "4i", 0.3141, 0, 0.4779], ["H", "8j", 0.0856, 0.2323, 0.3026], ["Si", "8j", 0.0938, 0.3142, 0.7904], ["Si", "8j", 0.1947, 0.3152, 0.1739], ["O", "4i", 0.3179, 0, 0.7865], ["O", "4i", 0.3854, 0, 0.2354], ["O", "8j", 0.03, 0.2581, 0.3423], ["O", "8j", 0.1216, 0.2869, 0.9746], ["O", "8j", 0.1576, 0.1969, 0.2608], ["O", "8j", 0.1752, 0.2073, 0.7617]], "relaxed_in": "r²SCAN", "starting_structure": "a calculated one from the Materials Project"}, "values": {"filled_shells": {"K 3p": {"electrons_per_atom": 6.0, "centre_eV": -10.76, "lower_mark_eV": -11.0, "upper_mark_eV": -10.6}, "H 1s": {"electrons_per_atom": 0.4, "centre_eV": -6.06, "lower_mark_eV": -7.8, "upper_mark_eV": -4.6}, "Si 3p": {"electrons_per_atom": 0.9, "centre_eV": -4.66, "lower_mark_eV": -7.2, "upper_mark_eV": -1.6}, "O 2p": {"electrons_per_atom": 5.2, "centre_eV": -2.68, "lower_mark_eV": -6.8, "upper_mark_eV": -0.3}}, "shares_within_0.3_eV_of_the_valence_band_top_percent": {"O 2p": 95, "Si 3p": 2, "the rest": 3}, "shares_within_0.3_eV_of_the_conduction_band_bottom_percent": {"Si 3p": 3, "O 2p": 2, "H 1s": 1, "the rest": 94}, "shares_of_the_highest_filled_state_percent": {"O 2p": 96, "Si 3p": 2, "the rest": 2}, "shares_of_the_lowest_empty_state_percent": {"Si 3p": 2, "H 1s": 1, "O 2p": 1, "the rest": 97}}, "ground_state": {"method": "r²SCAN", "program": "our DFT code", "energy_above_hull_meV_per_atom": 0, "magnetic_order": "none"}, "notes_on_the_results": {"notes": ["The highest energy at which K 3p holds most of the states is −10.53 eV, and the next band begins 1.25 eV above that.", "The rest of the states lies in shells that aren't named, such as most elements' outer s, or in no orbital, as between the atoms. At the conduction-band bottom it is so large that the named shells are a poor description. Most metals' empty p shells aren't projected on, so their neighbours' counts and shares take in part of that weight."]}, "run_times": {"this_property": ["Our DFT code, r²SCAN single point with density of states (36 atoms, 4×4×4 k-mesh, 9×9×9 k-mesh for the density of states): 91 s on 16 vCPUs (AMD EPYC)."]}}